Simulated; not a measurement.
{"formula": "MgFe6Sn6", "space_group": "P6/mmm", "property": "Bader charges", "method": {"name": "r²SCAN, with Bader's analysis of the density", "program": "our DFT code", "known_error": "In our tests on over 100 crystals, our DFT code's and VASP's mean charges of an element differed by 0.01 e in the median, and by about 0.3 e at most, in perchlorates, where our DFT code's match a calculation with all the electrons."}, "notes": ["Sites are numbered by element in the order of the structure's list, and are given only where an element's atoms differ by 0.05 e or more.", "A Bader charge is not an oxidation state: in a salt it's usually smaller, and in an alloy it also counts how the atoms share the space.", "Our own script averages the atoms' charges, and gives any maximum of the density on a bond between two like atoms of a non-metal or metalloid to those atoms.", "Electrons between the atoms, as in an electride, count as an atom's unless the density has a maximum there.", "The values leave out spin–orbit coupling.", "The remaining notes are on the crystal's structure and ground state.", "r²SCAN puts the magnetic metals Cr, Fe and Co too low in energy beside many of their compounds, so one that has been made can seem unstable, most of all where that element is among its competing phases. r²SCAN puts grey tin, the reference for Sn, about 0.1 eV per atom too far below white tin, the metal (against the real difference in Mehl et al., arXiv:2010.07168). So a metal's formation energy can be about 0.1 eV too high for each Sn atom, as our fit to measured intermetallics also finds, with a wide scatter. That changes its energy above the hull only where elemental Sn is a competing phase.", "r²SCAN can give a metal moments that are too large, or that the real one lacks, and can choose the wrong order."], "values": {"mean_charges_e": {"Mg": 1.61, "Fe": 0.01, "Sn": -0.28}, "charges_of_unlike_sites_e": {"Sn1": -0.54, "Sn2": 0.04, "Sn3": -0.33}, "mean_basin_volumes_Å3": {"Mg": 6.5, "Fe": 13.6, "Sn": 22.5}}, "structure": {"cell": {"a": 5.376, "c": 8.922}, "sites": [["Mg", "1a", 0, 0, 0], ["Fe", "6i", 0.5, 0, 0.2469], ["Sn", "2c", "1/3", "2/3", 0], ["Sn", "2d", "1/3", "2/3", 0.5], ["Sn", "2e", 0, 0, 0.3307]], "relaxed_in": "r²SCAN", "starting_structure": "a guess, made by putting other elements into another crystal's structure, and relaxing or resizing it with learned potentials"}, "ground_state": {"method": "r²SCAN", "program": "our DFT code", "energy_above_hull_meV_per_atom": 97, "magnetic_order": "antiferromagnetic"}, "run_times": {"this_property": ["Our DFT code, r²SCAN single point with Bader charges (13 atoms, 486 k-points, spin-polarised): 58 s on 16 vCPUs (AMD EPYC)."]}}